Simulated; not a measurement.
{"formula": "KTlO2", "space_group": "R-3m", "property": "point defect", "of": {"defect": "N on O's site"}, "method": {"name": "r²SCAN supercell at one k-point, searched from several starting structures in PBEsol, corrected for its size, and set against HSE06's band edges", "program": "VASP 6.6.1, with our DFT code for the band edges and the permittivity, and pydefect 0.10.1 for the correction", "known_error": "Twenty-four acceptors' levels were 0.26 eV from measured ones on average, and mostly too deep; formation energies were 0.5 eV off for Schottky and Frenkel pairs, nearly all in halides, and a like calculation of neutral oxygen vacancies was 0.8 eV off."}, "notes": ["Charges from +3 to −1 were calculated, in a supercell of 64 atoms whose images lie 10.0 Å apart. There, at one mean-value k-point, away from Γ, VASP relaxed 18 defect structures with PBEsol, and then, with r²SCAN, the best at each charge that the defect held. A relaxation stops, often at its first step in the second functional, once it is predicted to gain under 4 meV more in the first or 8 meV in the second, and that gain is counted. One that runs out of steps may have up to 50 meV left. The size correction (after Kumagai and Oba) uses a static permittivity of 7.9 to 15.1 by axis.", "N₂ and O₂ are taken as no richer than at 1000 K and 1 bar, and all else is at 0 K.", "The remaining notes are on the crystal's structure and ground state.", "The gap in r²SCAN is typically 20 to 30% too narrow, by our tests."], "caution": "Some of these results are doubtful; see the notes after them.", "structure": {"cell": {"a": 3.449, "c": 18.302}, "sites": [["K", "3a", 0, 0, 0], ["Tl", "3b", 0, 0, 0.5], ["O", "6c", 0, 0, 0.232]], "relaxed_in": "r²SCAN", "starting_structure": "a calculated one from the Materials Project"}, "values": {"host_band_gap_eV": 2.08, "stable_charges": null, "transition_levels": [{"charges": "+3/+2", "above_valence_band_eV": 1.06, "below_conduction_band_eV": 1.02}, {"charges": "+2/+1", "above_valence_band_eV": null, "below_conduction_band_eV": null}, {"charges": "+1/0", "above_valence_band_eV": null, "below_conduction_band_eV": null}, {"charges": "0/-1", "above_valence_band_eV": 1.52, "below_conduction_band_eV": 0.55}], "formation_energy_with_fermi_level_at_valence_band_top_eV": {"+3": 0.92, "+2": 1.98, "+1": null, "0": 4.23, "-1": 5.75}, "formation_energy_with_fermi_level_in_mid_gap_eV": null, "growth_for_these_energies": {"favours_the_defect": "most", "chemical_potentials_from_elements_at_0_K_eV": {"N": -1.03, "O": -1.42}, "in_equilibrium_with": ["N₂ gas at 1000 K and 1 bar", "solid KTlO from the Materials Project"]}, "unpaired_electrons": {"+3": 2, "+2": 1, "+1": 0, "0": 1, "-1": 0}, "capture_of_a_carrier": {"charge_before": -1, "captures": "hole", "zero_phonon_line_eV": 1.52, "relaxation_energy_eV": 0.6, "mean_phonon_energy_meV": 39, "huang_rhys_factor": 15.2, "classical_barrier_to_nonradiative_capture_eV": 0.36, "emission_peak_if_radiative_eV": 0.92, "emission_width_at_300_K_eV": 0.45}}, "ground_state": {"method": "r²SCAN", "program": "our DFT code", "energy_above_hull_meV_per_atom": 0, "magnetic_order": "none"}, "notes_on_the_results": {"notes": ["Aligned by the mean electrostatic potential, HSE06's valence-band top lies 0.64 eV below r²SCAN's, and its conduction-band bottom 0.15 eV above r²SCAN's, whose gap is 1.29 eV with the supercell's settings. These values leave out spin–orbit coupling, which narrows the ground state's gap by 0.05 eV. Unless it is said below, a deep level stays put while those edges move, so its depth changes by that edge's shift.", "At a charge of −1, it has 3 Tl at 2.25 Å and 3 K at 2.77 Å, where O had 3 Tl at 2.32 Å and 3 K at 2.72 Å. At a charge of 0, with one unpaired electron and 68% of the atoms' spin on one N, it has 3 Tl at 2.31 Å and 3 K at 2.80 Å, where O had 3 Tl at 2.32 Å and 3 K at 2.72 Å. At a charge of +2, with one unpaired electron and 60% of the atoms' spin on one N and one O, it has 1 O at 1.27 Å and 2 Tl at 2.33 Å, where O had 3 Tl at 2.32 Å and 3 K at 2.72 Å (of which 3 K are now 3.95 to 5.31 Å away and 1 Tl is now 4.25 Å away), and lies 2.9 Å off the site, and one O atom has moved 0.9 Å away from the defect's site. At a charge of +3, with two unpaired electrons and 64% of the atoms' spin on one N and one O, it has 1 O at 1.24 Å and 2 Tl at 2.35 Å, where O had 3 Tl at 2.32 Å and 3 K at 2.72 Å (of which 3 K are now 4.01 to 5.22 Å away and 1 Tl is now 4.09 Å away), and lies 2.8 Å off the site, and one O atom has moved 0.9 Å away from the defect's site.", "At a charge of −1 the defect can capture a hole from the valence-band top, which frees 1.52 eV. The atoms then move, by 2.5 amu^½ Å in mass-weighted distance, and give 0.60 eV to phonons, so the emission peaks at 0.92 eV. Of that relaxation, 0.25 eV is the correction for the cell's size, mostly for the ions' polarisation beyond it. The motion and its forces are only those within the cell. By the forces that set off that motion, the phonons' mean energy is 39 meV, and so the Huang–Rhys factor is 15. That makes the band 0.36 eV wide at half its height in the cold, and 0.45 eV at 300 K. The two states' parabolas cross 0.36 eV up, which is the classical barrier to capture without light. Any error in HSE06's gap passes into these energies. Stiff modes rule the phonons' mean energy, so the Huang–Rhys factor is a lower bound. The hole is taken from its band's edge, though by this method it first traps itself in this crystal, by perhaps 0.26 eV, which would lower the zero-phonon line by as much. In our tests in GaN, this method's emission peaks were 0.15 to 0.9 eV too low.", "The closed shell at a charge of +1 came out unstable beside a stable open one, from whose structure it wasn't started. So a lower form or spin of it may have been missed, and its energy and levels aren't settled.", "These numbers aren't settled, and are only for information. The charges that came out stable are +3, +2, 0 and −1. With the Fermi level at the valence-band top, the formation energy came out at 3.26 eV at a charge of +1. Counted from the valence-band top, the runs put the level (+2/0) at 1.12 eV. In mid-gap the formation energy came out at 4.04 eV.", "Its structure at a charge of +1 isn't described here, and may differ by bonds that are broken or made. No charge more positive than +3 was calculated, though it may reach one, so a level may be missing, and the formation energy too high. Each charge's spin was chosen at a k-point that splits degenerate levels, and in PBEsol unless another came close there, so a higher one may be the true one. At a charge of +2 and +3 it has moved so far that it is really an interstitial beside a vacancy. Only the nearest neighbours are listed, so longer bonds may be left out."]}, "run_times": {"this_property": ["Our DFT code, r²SCAN single point (4 atoms, 196 k-points): 5 s on 4 vCPUs (AMD EPYC).", "Our DFT code, HSE06 single point (4 atoms, 256 k-points): 10 s on 16 vCPUs (AMD EPYC).", "Our DFT code, r²SCAN single point with band energies (4 atoms, 432 k-points, bands at 4 k-points): 5 s on 4 vCPUs (AMD EPYC).", "Our DFT code, r²SCAN DFPT Γ-point phonons, permittivity and Born charges with their ground state (4 atoms, 432 k-points, further k-points of its own for the field's response): 13 s on 16 vCPUs (AMD EPYC).", "pydefect, finite-size charge corrections, 21 runs: 2 s each on 4 vCPUs (Intel Xeon), summing to 42 s.", "Its runs, timed or not, include those on the perfect crystal, and any on an element, but not those behind its hull of competing phases."]}}